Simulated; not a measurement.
{"fragment": "CH2CH2OH", "formula": "C2H5O", "covered_by": "(EtCp)*, 3 in the cell, or 1.9 a nm²", "abbreviations": {"EtCp": "ethylcyclopentadienyl, C7H9"}, "face": "Ir(111)", "about": "Part of a network of reactions for the thermal atomic layer deposition of Ir on itself. The slab was cut from the crystal at rev-vdW-DF2's lattice (a = 3.859 Å), and is 11.1 Å thick, with its lowest 67% of atoms held. In rev-vdW-DF2's tests of this slab with Cl, CO and an adatom, a finer k-mesh than the energies' moved an energy of adsorption by up to 0.02 eV (1.0%), a wider cell (where the site was the same) by 0.05 eV (2.3%), and more held layers by 0.06 eV (2.9%), where the percentages are of those energies' mean size.", "method": "Plane-wave PAW DFT in our DFT code. rev-vdW-DF2 made the structures and vibrations, from starts that learned potentials proposed, and r²SCAN+rVV10, optB88-vdW and RPBE are single points on those structures. optB88-vdW is close kin to rev-vdW-DF2, so their agreement shows little. RPBE has no dispersion, so it binds large fragments too weakly, to the slab and to each other. A star marks what is adsorbed. Energies are electronic, with no zero-point energy unless they say so. PET-MAD ran with D3 dispersion. The slab is Ir150, with its lowest 100 atoms held, in a cell of 1.61 nm² by 30 Å, with a dipole correction. Its k-mesh is 2×2 shifted for structures and 3×3 shifted for energies, which are extrapolated from a Gaussian smearing of 0.2 eV. Each energy had a search for lower electronic states. rev-vdW-DF2's also tested for a magnet, and the other methods have spin only where it found one. In a bond or a structure the slab's atoms are marked (s) and the layer's (l), and z is from the slab's highest atom under the layer alone. Atoms count as bonded within 1.22 times the sum of their covalent radii plus 0.1 Å, and hollows of different stacking aren't told apart. Wavenumbers are with the slab held still, so by the reduced mass the stretch of a bond to one of its atoms is too low, by up to about half where that atom is much the lighter. The layer is held still too, so the stretch of a heavy atom's bond to one of its light atoms can be several times too low. The layer's copies are spectators, and whatever the equation names is added to them. Every structure has that same count, which stay whole on the slab but are arranged anew, and its energy is taken against the layer alone, as its own search arranged it, which needn't be the lowest way. What is added can squeeze the spectators into the rest of a small cell, which can cost more than on a wide face at this coverage. Only a metal atom that is added, bare or in a complex, may bond to spectators, and not if one of its ligands is their like. Any other bond to one counts as another species, and so as another step. Whether such a layer would form, or last at a process's temperature, isn't tested here.", "the_layer_alone_in_rev-vdW-DF2": {"copies_by_their_bonds": {"C to 1 Ir (×5)": 3}}, "known_errors": ["Against 9 binding energies of H, O and small molecules on Ru, Rh and Ir, derived from measurements, the mean absolute error was 0.33 eV (29% of the mean size) in rev-vdW-DF2, 0.49 (43%) in r²SCAN+rVV10, 0.33 (29%) in optB88-vdW and 0.29 (25%) in RPBE. In rev-vdW-DF2, all of them were too strong. RPBE's error is mostly that of NH₃ and two alkanes, which it binds too weakly or not at all. In rev-vdW-DF2, 7 differences between them of over 0.2 eV (0.61 on average) were 25% off, and 100% had the right sign. So rev-vdW-DF2 missed our pass mark (0.2 eV and 25%, with differences under 50% off and 85% right in sign). Trends between faces are barely tested. No measured case had a halogen, a precursor or a large ligand, or was on Mo or a compound.", "That check is of clean faces. Among spectators only two values were checked, water's binding among O on Ru and CO's barrier to burning among O on Rh (with 0.44 of a layer, against the measured 0.5), and the mean absolute error was 0.18 eV (20% of the mean size) in rev-vdW-DF2, 0.33 (37%) in r²SCAN+rVV10, 0.18 (21%) in optB88-vdW and 0.27 (30%) in RPBE. These are too few for a pass.", "A lower arrangement may exist. A fragment that is no step's reactant has seldom had such a start.", "Of 161 random states and tops on covered faces, a search twice as long from another seed found one lower by over 0.1 eV for 29 (18%), by 1.12 eV at most, and only a higher one for 25. It found one for 1 of the 2 that had none.", "In 14 random cases with no spin in the narrower cells, VASP's r²SCAN+rVV10 gave the saddles' heights over their two ends within 0.008 eV of this program's on average (1.0% of their mean size), and 0.04 eV at worst."], "search": "The learned potential PET-MAD relaxed 73 starts, and then 32 changes to the lowest. Some were set aside, as it bonded to a spectator (7 starts); a spectator broke up (6 starts); it broke up (4 starts). Another learned potential relaxed the lowest again. DFT relaxed 4 of the proposed structures.", "reaction": "2 CH4(g) + H2O(g) → CH2CH2OH* + 2.5 H2(g)", "its_energy_eV": {"covered": {"rev-vdW-DF2": 1.37, "r²SCAN+rVV10": 1.37, "optB88-vdW": 1.29, "RPBE": 2.66, "range": "1.37 eV, 82% of their mean size (0.08 eV without RPBE)", "signs": "agree"}, "clean": {"rev-vdW-DF2": 1.15, "r²SCAN+rVV10": 1.1, "optB88-vdW": 1.13, "RPBE": 2.41}}, "rise_from_the_clean_face_eV": {"rev-vdW-DF2": 0.22, "r²SCAN+rVV10": 0.26, "optB88-vdW": 0.17, "RPBE": 0.25, "range": "0.09 eV, 40% of their mean size (0.09 eV without RPBE)", "signs": "agree"}, "in_rev-vdW-DF2": {"bonded": "C to 1 Ir; O to 1 Ir", "bonded_on_the_clean_face": "C to 1 Ir; O to 1 Ir", "bonds_to_the_slab_Å": {"C1–Ir(s)": [2.12], "O7–Ir(s)": [2.3]}, "own_bonds_Å": {"C1–H2": 1.1, "C1–H3": 1.1, "C1–C4": 1.51, "C4–H5": 1.11, "C4–H6": 1.1, "C4–O7": 1.46, "O7–H8": 0.99}, "bader_charge_e": -0.15, "bader_charges_e": {"C1": -0.11, "H2": 0.0, "H3": -0.01, "C4": 0.42, "H5": 0.0, "H6": 0.02, "O7": -1.02, "H8": 0.55}, "work_function_eV": {"the_layer_alone": 3.85, "with_it": 3.73}, "wavenumbers_cm-1": "99 134 144 222 264 413 499 598 704 848 913 1006 1060 1097 1217 1273 1340 1391 1416 2881 2913 2936 2972 3408", "to_the_nearest_spectators_Å": ["O7–H(l) 2.52", "H3–H(l) 2.63", "H2–H(l) 3.01"], "structure_Å": "C1 0.00 0.00 2.02; H2 -0.78 0.69 2.37; H3 -0.26 -1.01 2.40; C4 1.31 0.46 2.61; H5 1.34 0.31 3.71; H6 1.50 1.53 2.39; O7 2.48 -0.22 2.06; H8 2.28 -1.19 2.02; Ir(s) -0.09 -0.03 -0.10; Ir(s) 2.64 -0.04 -0.22; H(l) 4.56 1.18 2.31; H(l) -0.55 -3.62 2.49; H(l) -2.10 3.40 2.37"}, "notes": ["Some of the clean face's values are from a cell of another width."], "run_times": ["a search for a fragment's layers with the learned potential PET-MAD (262 atoms): 4,219 s on 16 vCPUs (AMD EPYC).", "anneals by molecular dynamics, and relaxations with a learned potential, and not DFT (198 atoms): 129 s on one shared H100.", "relaxations with a learned potential, and not DFT, 2 runs (198 to 206 atoms): 2 s each on one shared H100.", "rev-vdW-DF2 relaxation of a slab in our DFT code, 8 runs (198 to 206 atoms): 288 to 540 s each on 16 vCPUs (AMD EPYC).", "a run of our DFT code that needed more memory, 2 runs (198 atoms): 354 to 375 s each on 16 vCPUs (AMD EPYC).", "rev-vdW-DF2 single point on a slab in our DFT code, with a search for lower electronic states, 3 runs (198 to 206 atoms): 757 to 1,034 s each on 32 vCPUs (AMD EPYC).", "a search for a fragment's poses with the learned potential PET-MAD (158 atoms): 1,138 s on 16 vCPUs (Intel Xeon).", "a search for a fragment's poses among spectators with the learned potential PET-MAD (206 atoms): 986 s on 16 vCPUs (AMD EPYC).", "r²SCAN+rVV10 single point on a slab in our DFT code, with a search for lower electronic states (198 atoms): 1,107 s on 16 vCPUs (AMD EPYC).", "optB88-vdW single point on a slab in our DFT code, with a search for lower electronic states (198 atoms): 340 s on 16 vCPUs (AMD EPYC).", "RPBE single point on a slab in our DFT code, with a search for lower electronic states (198 atoms): 311 s on 16 vCPUs (AMD EPYC).", "rev-vdW-DF2 single point on a slab in our DFT code, with a search for lower electronic states (198 atoms): 130 s on 16 vCPUs (AMD EPYC).", "rev-vdW-DF2 force constants of an adsorbate by finite differences in our DFT code, 2 runs (206 atoms): 1,176 to 3,179 s each on 16 vCPUs (AMD EPYC, Intel Xeon).", "r²SCAN+rVV10 single point on a slab in our DFT code, with a search for lower electronic states (206 atoms): 376 s on 32 vCPUs (AMD EPYC).", "optB88-vdW single point on a slab in our DFT code, with a search for lower electronic states (206 atoms): 243 s on 32 vCPUs (Intel Xeon).", "RPBE single point on a slab in our DFT code, with a search for lower electronic states (206 atoms): 168 s on 32 vCPUs (AMD EPYC)."]}